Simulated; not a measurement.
{"formula": "LiPuZrSe4", "space_group": "Imma", "property": "electric field gradients and quadrupole couplings", "method": {"name": "r²SCAN+rVV10", "program": "dft", "known_error": "In our tests on 74 crystals, none a known magnet or with a U, 83 quadrupole couplings lay typically 10% from the measured ones, but small ones can be far off, and in four salts with nearly degenerate d orbitals Fe's Mössbauer splittings were mostly 1.6 to 3 times too large."}, "notes": ["The gradients are for atoms at rest. Vzz is the tensor's principal value of largest size. A coupling is the size of eQVzz/h, for the isotope's tabulated quadrupole moment Q (Stone, IAEA, INDC(NDS)-0833, 2021). A site's number counts its element's sites in the structure's order.", "Spin–orbit coupling is left out, which can move the gradients at and beside Pu. In our tests it moved some heavy elements' by next to nothing, and Bi's in Bi₂Se₃ by over half.", "The gradients are those of the magnetic state, whose order, uneven filling of the orbitals or slight distortion can give a site a gradient or an asymmetry that the structure's symmetry forbids. Where it makes a site's atoms differ, the largest is given. An NQR line leaves out the hyperfine field of that order, which would split it.", "The remaining notes are on the crystal's structure and ground state.", "A partly filled 5f shell has several states in r²SCAN, and a calculation can end in one that is up to 0.1 eV per atom above the lowest, with another gap and another ranking of the magnetic orders.", "r²SCAN puts the filled 5f levels of plutonium too high and the empty ones too low, which can close a gap, and then makes its magnetic order unreliable.", "r²SCAN+rVV10 can give a metal moments that are too large, or that the real one lacks, and can choose the wrong order."], "caution": "Some of these results are doubtful; see the notes after them.", "structure": {"cell": {"a": 7.813, "b": 8.351, "c": 11.494}, "sites": [["Li", "4e", 0, 0.25, 0.6279], ["Pu", "4a", 0, 0, 0], ["Zr", "4c", 0.25, 0.25, 0.25], ["Se", "8h", 0, 0.0239, 0.2519], ["Se", "8i", 0.252, 0.25, 0.017]], "relaxed_in": "r²SCAN+rVV10", "starting_structure": "a calculated one from the Alexandria database"}, "values": {"sites": {"Li": {"Vzz_1e21_V_per_m2": 0.01}, "Pu": {"Vzz_1e21_V_per_m2": null}, "Zr": {"Vzz_1e21_V_per_m2": -3.27, "asymmetry": 0.78, "isotope": "91Zr", "quadrupole_coupling_size_MHz": 13.9, "highest_NQR_line_MHz": 3.82}, "Se1": {"Vzz_1e21_V_per_m2": -4.91, "asymmetry": 0.08}, "Se2": {"Vzz_1e21_V_per_m2": 3.57, "asymmetry": 0.28}}}, "ground_state": {"method": "r²SCAN+rVV10", "program": "dft", "energy_above_hull_meV_per_atom": 47, "magnetic_order": "ferromagnetic", "kind_of_order_is_decided_in_this_method": false}, "notes_on_the_results": {"notes": ["In 10²¹ V/m², Vzz comes out as −11.1 (asymmetry 0.85) at Pu. That isn't given as a value, since the f shell may be partly filled, and this calculation can't be relied on for which of its orbitals are filled.", "At Zr, Se1 and Se2, a coarser mesh of k-points may change the gradient by up to a quarter, or by 0.04 × 10²¹ V/m² where it is small.", "At Li the asymmetry comes out as 0.55, with Vzz along a, and 7Li's coupling and highest NQR line as 0.0085 and 0.0044 MHz. Only Vzz is given as a value, and it shows only that the gradient is near zero, since in a metal so small a one may be mostly the k-mesh's noise.", "Where the asymmetry is near 1, Vzz's sign and axis say little.", "The remaining notes are on the crystal's structure and ground state.", "The ground state's moments on plutonium are the spins alone, without the orbital moments that spin–orbit coupling brings. The real moments on plutonium, and their order, may be quite different, or they may vanish.", "The magnetic order is undecided, since the lowest states are too close to rank with confidence.", "The ground state's bands, in r²SCAN+rVV10, touch or overlap only slightly, and that functional can close a real gap.", "Spin–orbit coupling takes the ground state's density of states at the Fermi level from 0.03 to 0.21 per eV per atom."]}, "run_times": {"this_property": ["r²SCAN+rVV10 single point with electric field gradients, 2 runs (14 atoms, spin-polarised): 80 s (288 k-points) and 3.7 min (8×8×8 k-mesh) on 16 vCPUs."]}}